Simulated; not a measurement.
{"formula": "SbAs", "space_group": "C2/m", "property": "relaxed structure and formation energy", "method": {"name": "r²SCAN+rVV10", "program": "dft", "known_error": "On layered crystals in our tests, it missed measured formation enthalpies by 0.08 eV per atom and volumes by 1.9% on average. Its competing phases and elements may have used any of our builds. Put on one zero, their energies agreed within 0.13 meV per atom in nine of ten, but about one magnetic run in fifty ended in another state."}, "notes": ["A learned potential took the relaxation's first steps, and DFT finished it. No distortion of lower symmetry was looked for, except any that an order of spins or orbitals brings, so the crystal may be unstable against one.", "The values with spin–orbit coupling rest on a further run, with no atom moved. All the others leave it out.", "The hull is built from a list of measured and predicted phases of these elements, in the same method. Most of those were relaxed by a learned potential and then loosely by DFT, which in a few left the potential's cell as it was.", "The states at the Fermi level are averaged over about 0.1 eV.", "The formation energy is relative to rhombohedral Sb and grey As."], "structure": {"cell": {"a": 11.753, "b": 3.977, "c": 4.683, "beta": 91.81}, "sites": [["Sb", "4i", 0.1198, 0, 0.0861], ["As", "4i", 0.3969, 0, 0.5321]], "relaxed_in": "r²SCAN+rVV10", "before_relaxation": {"source": "a calculated one from the Alexandria database", "space_group": "C2/m", "cell": {"a": 11.962, "b": 4.06, "c": 4.571, "beta": 91.77}, "sites": [["Sb", "4i", 0.1208, 0, 0.0797], ["As", "4i", 0.3969, 0, 0.5241]]}}, "values": {"formation_energy_eV_per_atom": 0.017, "energy_above_hull_meV_per_atom": 28, "cohesive_energy_eV_per_atom": 2.91, "band_gap_eV": 0.0, "states_at_fermi_level_per_eV_per_atom": 0.05, "unenhanced_sommerfeld_coefficient_mJ_per_K2_per_mol_of_atoms": 0.11, "density_g_per_cm3": 5.97, "volume_Å3_per_atom": 27.34, "magnetic_order": "none", "formation_energy_with_spin_orbit_eV_per_atom": 0.019, "band_gap_with_spin_orbit_eV": 0.0, "states_at_fermi_level_with_spin_orbit_per_eV_per_atom": 0.04, "dimensions_of_bonding": 2, "is_polar": false, "nearest_neighbours_Å": {"As–As": 2.45, "Sb–As": 2.69}, "neighbours": {"Sb": "2 As at 2.69 Å and 1 Sb at 2.91 Å [2 more As at 3.51 Å]", "As": "1 As at 2.45 Å and 2 Sb at 2.69 Å"}, "lowest_mixture_of_other_formulas": [{"formula": "As", "share_of_atoms": 0.5}, {"formula": "Sb", "share_of_atoms": 0.5}], "energy_above_that_mixture_meV_per_atom": 17}, "measured": ["Measured on SbAs (R3m): band gap 0 eV (metallic, no gap).", "Measured on SbAs (stibarsen, R-3m): density 6.307 g/cm³ (calculated from X-ray cell).", "Measured on AsSb (allemontite, R-3m): density 6 g/cm³.", "Measured on SbAs (R-3m): volume 25.35 Å³/atom (diffraction)."], "notes_on_the_results": {"notes": ["The strongest bonds, judged by their lengths, form layers, and the shortest contact between those is Sb–Sb at 3.76 Å.", "The crystal lies 28 meV per atom above another structure of this formula, one from the Materials Project in space group R3m. That structure has a formation energy of −0.011 eV per atom and 25.8 Å³ per atom, and is listed with 2 atoms in its primitive cell. On its own mesh of k-points, that structure's gap is zero in r²SCAN+rVV10.", "No moments survive from a start with parallel spins.", "It has no gap, as the valence and conduction bands overlap, by at least 0.35 eV.", "With spin–orbit coupling it has no gap, as the valence and conduction bands overlap by at least 0.32 eV. Without it there is none, as they overlap by at least 0.35 eV. The two overlaps come from different k-points, so a change in them needn't all be the coupling's."]}, "run_times": {"relaxation_and_ground_state": ["The learned potential PET-MAD, first guess at the structure, which DFT may not use (4 atoms): 8 s on 4 vCPUs (Intel Xeon).", "r²SCAN+rVV10 single point, 3 runs (4 atoms): from 7 s (72 k-points, spin-polarised) to 13 s (288 k-points, spin-polarised, light settings) on 4 vCPUs (Intel Xeon), summing to 28 s.", "r²SCAN+rVV10 relaxation (4 atoms, 162 k-points, 11 steps): 18 s on 4 vCPUs (Intel Xeon).", "r²SCAN+rVV10 relaxation, 2 runs (4 atoms): 14 s (384 k-points, 11 steps) and 44 s (1,920 k-points, 8 steps) on 16 vCPUs.", "r²SCAN+rVV10 single point with band energies, 2 runs (4 atoms, 400 k-points): 16 s (bands at 514 k-points) and 30 s (bands at 1,799 k-points) on 16 vCPUs (Intel Xeon).", "r²SCAN+rVV10 single point with band energies, 2 runs (4 atoms, 400 k-points): 11 s (bands at 25 k-points) and 12 s (bands at 34 k-points) on 4 vCPUs (Intel Xeon).", "r²SCAN+rVV10 single point with density of states (4 atoms, 1,296 k-points): 12 s on 16 vCPUs (Intel Xeon).", "r²SCAN+rVV10+SOC single point with density of states (4 atoms, 1,296 k-points): 48 s on 16 vCPUs (Intel Xeon).", "r²SCAN+rVV10+SOC single point with band energies (4 atoms, 1,296 k-points, bands at 14 k-points): 45 s on 16 vCPUs (Intel Xeon).", "Together these used 61 vCPU-minutes."]}}